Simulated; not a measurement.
{"formula": "MgMo2O4", "space_group": "Fd-3m", "property": "refractive index and optical absorption", "method": {"name": "r²SCAN+U by independent particles, moved to HSE06's gap, without excitons, local fields, phonons or spin–orbit coupling", "program": "dft", "known_error": "We have no test on magnets, and in our tests on 54 other crystals with direct gaps over 1.2 eV, it missed the refractive index measured below the gap by 3% on average."}, "notes": ["In a magnet one shift for all transitions is crude, and those within an ion's own shell, which colour many such crystals, are missing. Its magnetic order, with its orbitals, has less symmetry than the given structure, and so adds to any difference between polarisations. Domains, or warmth, would average that part out.", "The onsets share the error of HSE06's gap. In our one test on a magnet of a 4d or 5d metal HSE06's gap was about 2 eV wider than the measured one, and in 44 magnetic insulators of 3d metals it missed by 0.7 eV on average.", "The remaining notes are on the crystal's structure and ground state.", "The gap in r²SCAN+U may be too narrow, but a U on Mo or W can also open a gap in a crystal that is really a metal.", "r²SCAN+U can choose the wrong magnetic order, or give one to a crystal that really has none."], "caution": "Some of these results are doubtful; see the notes after them.", "structure": {"origin_choice": 2, "cell": {"a": 8.783}, "sites": [["Mg", "8a", 0.125, 0.125, 0.125], ["Mo", "16d", 0.5, 0.5, 0.5], ["O", "32e", 0.2558, 0.2558, 0.2558]], "relaxed_in": "r²SCAN+U (U = 2.7 eV on Mo)", "starting_structure": "a calculated one from the Materials Project"}, "values": {"refractive_index_at_long_wavelengths": 2.2, "electronic_permittivity": 4.86, "refractive_index_at_589_nm": 2.31, "abbe_number": null, "onset_of_direct_absorption_at_1_per_μm_eV": 2.99, "onset_above_band_gap_eV": 0.28, "onset_of_direct_absorption_at_10_per_μm_eV": 3.53, "direct_absorption_at_589_nm_per_μm": 0, "efficiency_of_an_ideal_solar_cell_0.5_μm_thick_by_direct_absorption_percent": 5.1}, "ground_state": {"method": "r²SCAN+U", "program": "dft", "energy_above_hull_meV_per_atom": 0, "magnetic_order": "antiferromagnetic"}, "notes_on_the_results": {"notes": ["Every transition is moved down by 0.64 eV, which makes the least direct gap 2.71 eV, as in HSE06. That is also its band gap.", "The transition across r²SCAN+U's least direct gap is forbidden or nearly so: its Kane energy 2|p|²/m is under 0.01 eV. The first transition at that point whose mean Kane energy is 1 eV or more lies 0.92 eV higher.", "Some polarisation reaches 1 per μm at 2.84 eV, and at 3.03 eV all of them do, a spread of 0.19 eV.", "Up to 10 eV, the mean ε₂, smoothed, has peaks of 3.3 at 4.2 eV and 7.7 at 8.0 eV.", "The mean index rises by 0.0949 from 656 to 486 nm, for an Abbe number of 13.8, which doesn't count, since the crystal absorbs at or near those wavelengths.", "Sunlight (AM1.5G) offers 3.9 mA/cm² above the band gap of 2.71 eV, of which a film 500 nm thick on a mirror, with no reflection at its front, absorbs 2.3. With only the radiative loss of a perfect absorber with that gap, a film's efficiency would be 5.1%.", "The order of its spins splits polarisations that the given structure makes alike, so the spread of the onsets is unsure, and the birefringence may owe something to that order.", "HSE06 can hold up moments and open a false gap in a compound of a 4d or 5d metal that is really a metal, as many ruthenates and molybdates are.", "The remaining notes are on the crystal's structure and ground state.", "In its magnetic order, a distortion strains the crystal by up to 0.9% and shifts atoms by up to 0.04 Å, which is averaged out in the structure that is given.", "A U works against bonds between atoms of Mo or W, and favours moments in their place: in our tests with r²SCAN, it removed the pairs of MoO₂'s measured structure, and took the real La₂Mo₂O₇ from 9 to 67 meV per atom above the hull. Here such atoms have moments and lie near enough to bond, so those moments, the structure and any gap may be false, and the crystal may seem more stable than it is."]}, "run_times": {"this_property": ["HSE06 single point with band energies (28 atoms, 3×3×3 k-mesh, bands at 3 k-points, spin-polarised): 2.0 min on 16 vCPUs (AMD EPYC).", "PBEsol+U single point (28 atoms, 8 k-points, spin-polarised): 5 s on 4 vCPUs (AMD EPYC).", "HSE06 single point (28 atoms, 3×3×3 k-mesh, spin-polarised): 61 s on 16 vCPUs (AMD EPYC).", "r²SCAN+U single point with independent-particle optics, 2 runs (28 atoms, 108 k-points, spin-polarised): 20 s (1 k-point for the optics, 82 empty bands) and 20 min (117 empty bands) on 16 vCPUs (AMD EPYC).", "Together these used 6.3 vCPU-hours."]}}